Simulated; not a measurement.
{"formula": "Ni2PtGa", "space_group": "P4/mmm", "property": "orbital make-up of the electronic states", "method": {"name": "r²SCAN, with Löwdin's projections of the states", "program": "our DFT code", "known_error": "In our tests on 61 crystals, our DFT code and VASP agreed within 0.05 eV on a centre and 1 point on a share nine times in ten, but another choice of orbitals often changes a share by 10 to 60% of itself, and typically moves a centre by 0.1 eV, or by 0.3 for an early metal's d and 0.7 for a metal's p."}, "notes": ["Our DFT code projects the states on free atoms' orbitals, made orthogonal by Löwdin's method, and our own script averages over energy, so counts and shares are approximate.", "A shell's centre is the mean energy of the middle 80% of its filled states, over all its element's atoms, and its marks are the means around their 10% and 90% points. Its count includes its share of the bonds, so a formally empty shell has one too.", "Energies are from the Fermi level, and states are counted down to −12 eV, or −17 for Ga 4s and Ga 4p. A shell may have gaps between its marks, so its centre is a mean and needn't be a level. Weight in a distant band can pull a mark far out, and the centre too.", "Densities of states are of both spins, and are converged to about 5%, except beside narrow peaks and in dips. Those at the Fermi level are averaged over about 0.1 eV, so beside a steep edge they take in its tail.", "The rest of the states lies in shells that aren't named, such as most elements' outer s, or in no orbital, as between the atoms. Most metals' empty p shells aren't projected on, so their neighbours' counts and shares take in part of that weight.", "These states are calculated without spin–orbit coupling, which would split Pt 5d.", "The remaining notes are on the crystal's structure and ground state.", "r²SCAN can give a metal moments that are too large, or that the real one lacks, and can choose the wrong order."], "structure": {"cell": {"a": 3.662, "c": 3.727}, "sites": [["Ni", "2e", 0, 0.5, 0.5], ["Pt", "1a", 0, 0, 0], ["Ga", "1c", 0.5, 0.5, 0]], "relaxed_in": "r²SCAN", "starting_structure": "a calculated one from the Materials Project"}, "values": {"filled_shells": {"Ni 3d": {"electrons_per_atom": 8.8, "centre_eV": -1.77, "lower_mark_eV": -3.9, "upper_mark_eV": -0.7}, "Pt 5d": {"electrons_per_atom": 9.0, "centre_eV": -3.9, "lower_mark_eV": -5.8, "upper_mark_eV": -1.2}, "Ga 4s": {"electrons_per_atom": 1.3, "centre_eV": -7.33, "lower_mark_eV": -9.9, "upper_mark_eV": -1.1}, "Ga 4p": {"electrons_per_atom": 2.4, "centre_eV": -4.57, "lower_mark_eV": -7.7, "upper_mark_eV": -1.7}}, "states_at_the_fermi_level_per_eV_per_atom": 0.46, "mean_states_per_eV_per_atom_in_ranges_from_the_fermi_level": {"−1.5 to 0 eV": 1.72, "−0.3 to 0 eV": 0.54, "0 to 0.3 eV": 0.54, "0 to 1.5 eV": 0.38}, "shares_at_the_fermi_level_percent": {"Ni 3d": 61, "Pt 5d": 13, "Ga 4p": 9, "Ga 4s": 8, "the rest": 9}, "states_at_the_fermi_level_per_eV_per_atom_of_its_element": {"Ni 3d": 0.56, "Pt 5d": 0.24, "Ga 4s": 0.14, "Ga 4p": 0.16}}, "ground_state": {"method": "r²SCAN", "program": "our DFT code", "energy_above_hull_meV_per_atom": 0, "magnetic_order": "ferromagnetic"}, "notes_on_the_results": {"notes": ["Within 1.5 eV of the Fermi level the density of states, per eV and atom and averaged over about 0.1 eV, is highest (2.61) at −1.40 eV. It stays above half of that from −1.93 to −0.53 eV, which reaches beyond those 1.5 eV. Within 1.5 eV of the Fermi level it is lowest (0.25) at +0.85 eV."]}, "run_times": {"this_property": ["Our DFT code, r²SCAN single point with density of states (4 atoms, 10×10×10 k-mesh, 18×18×18 k-mesh for the density of states, spin-polarised): 61 s on 4 vCPUs (AMD EPYC)."]}}